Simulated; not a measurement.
{"formula": "Cu2GaCrO4", "space_group": "P-3m1", "property": "relaxed structure and formation energy", "method": {"name": "r²SCAN+U (U = 1 eV on Cr)", "program": "dft", "known_error": "On oxides and halides with a U in our tests, it missed measured formation enthalpies by 0.03 eV per atom and volumes by 1% on average. Its competing phases and elements may have used any of our builds. Put on one zero, their energies agreed within 0.13 meV per atom in nine of ten, but about one magnetic run in fifty ended in another state."}, "notes": ["A learned potential took the relaxation's first steps, and DFT finished it. No distortion of lower symmetry was looked for, except any that an order of spins or orbitals brings, so the crystal may be unstable against one.", "The hull is built from a list of measured and predicted phases of these elements, in the same method. Most of those were relaxed by a learned potential and then loosely by DFT, which in a few left the potential's cell as it was.", "The energies of the metals with a U, and of O₂, F₂ and Cl₂, each have a shift that is fitted to measured formation enthalpies.", "A label such as O1 counts that element's sites, in the structure's order.", "Our list of phases has no other structure of this formula, so none was compared.", "r²SCAN binds monovalent Cu in oxides too weakly against divalent Cu and the metal, by about 0.1 eV for each Cu atom in our test against measurement. So it makes Cu₂O unstable against CuO and Cu, though the real one is stable.", "Its gap is called direct or indirect in the zone of the magnetic cell, which is 4 times as large as the crystal's primitive cell and folds its bands.", "In our tests on oxides, the gap in r²SCAN with a U missed measured ones by 0.5 eV on average, and was about as often too wide as too narrow.", "r²SCAN+U can choose the wrong magnetic order, or give one to a crystal that really has none."], "caution": "Some of these results are doubtful; see the notes after them.", "structure": {"cell": {"a": 2.969, "c": 11.415}, "sites": [["Cu", "2d", "1/3", "2/3", 0.2505], ["Ga", "1a", 0, 0, 0], ["Cr", "1b", 0, 0, 0.5], ["O", "2d", "1/3", "2/3", 0.0883], ["O", "2d", "1/3", "2/3", 0.4112]], "relaxed_in": "r²SCAN+U (U = 1 eV on Cr)", "before_relaxation": {"source": "a calculated one from the Open Quantum Materials Database", "space_group": "P-3m1", "cell": {"a": 2.989, "c": 11.444}, "sites": [["Cu", "2d", "1/3", "2/3", 0.2504], ["Ga", "1a", 0, 0, 0], ["Cr", "1b", 0, 0, 0.5], ["O", "2d", "1/3", "2/3", 0.0889], ["O", "2d", "1/3", "2/3", 0.4106]]}}, "values": {"formation_energy_eV_per_atom": -1.665, "energy_above_hull_meV_per_atom": 0, "band_gap_eV": 1.7, "gap_is_direct": false, "least_direct_gap_eV": 1.73, "density_g_per_cm3": 5.96, "volume_Å3_per_atom": 10.89, "magnetic_order": "antiferromagnetic", "kind_of_order_is_decided_in_this_method": true, "net_moment_μB_per_formula_unit": 0.0, "dimensions_of_bonding": 3, "is_polar": false, "nearest_neighbours_Å": {"Cu–O": 1.83, "Cr–O": 1.99, "Ga–O": 1.99}, "neighbours": {"Cu": "2 O at 1.83 and 1.85 Å (180° apart)", "Ga": "6 O at 1.99 Å [GaO₆ octahedron, angles 83 to 97°]", "Cr": "6 O at 1.99 Å [CrO₆ octahedron, angles 84 to 96°]", "O1": "1 Cu at 1.85 Å and 3 Ga at 1.99 Å", "O2": "1 Cu at 1.83 Å and 3 Cr at 1.99 Å"}, "shortest_distances_of_other_pairs_Å": {"Cu–Cu": 2.97, "Ga–Ga": 2.97, "Cr–Cr": 2.97, "Cu–Cr": 3.32, "Cu–Ga": 3.33}, "lowest_mixture_of_other_formulas": [{"formula": "CuCrO2", "space_group": "P6_3/mmc", "share_of_atoms": 0.5, "formation_energy_eV_per_atom": -1.746, "structure_is_from": "the Materials Project"}, {"formula": "CuGaO2", "space_group": "R-3m", "share_of_atoms": 0.5, "formation_energy_eV_per_atom": -1.583, "structure_is_from": "the Materials Project"}], "energy_above_that_mixture_meV_per_atom": -1}, "measured": ["Measured on CuGa0.5Cr0.5O2 (alloy, rhombohedral delafossite, R-3m): band gap 2.79 eV (film, 300 K, UV-Vis transmittance).", "Measured on CuGa0.5Cr0.5O2 (alloy, rhombohedral delafossite, R-3m): optical gap 3.13 eV (film, 300 K, UV-Vis transmittance).", "Measured on CuGa0.5Cr0.5O2 (alloy, rhombohedral delafossite, R-3m): optical gap 3.2 eV (film, 10 K, UV-Vis transmittance).", "Measured on CrGa(CuO2)2 (alloy, 3-layer polytype, R-3m): smallest direct gap 3.13 eV (film, 300 K, transmittance).", "Measured on CrGa(CuO2)2 (alloy, 3-layer polytype, R-3m): smallest direct gap 3.2 eV (film, 10 K, transmittance)."], "notes_on_the_results": {"notes": ["Through its 6 O, Ga shares edges with 6 Ga. Through its 6 O, Cr shares edges with 6 Cr. That count leaves out Cu.", "The formation energy is relative to fcc Cu, α-Ga, Cr's fitted energy and O₂'s fitted energy.", "In its magnetic order, a distortion shifts atoms by up to 0.01 Å, which is averaged out in the structure that is given.", "Occupations of the d shells' natural orbitals, out of 1 for each spin, with U = 1 eV on Cr: Cr, majority 0.98 × 3, 0.32, 0.31 and minority 0.24 × 2, 0.09 × 2, 0.08."]}, "run_times": {"relaxation_and_ground_state": ["The learned potential PET-OMat, first guess at the structure, which DFT may not use (8 atoms): 11 s on 4 vCPUs (AMD EPYC).", "r²SCAN+U single point, 10 runs: from 5 s (8 atoms, 98 k-points, spin-polarised, light settings) to 20 s (8 atoms, 588 k-points, spin-polarised) on 4 vCPUs (AMD EPYC), summing to 2.1 min.", "r²SCAN+U single point, 7 runs (spin-polarised): from 12 s (32 atoms, 24 k-points, light settings) to 39 s (32 atoms, 192 k-points) on 16 vCPUs (AMD EPYC), summing to 2.5 min.", "r²SCAN+U relaxation (8 atoms, 128 k-points, spin-polarised, 6 steps): 13 s on 4 vCPUs (AMD EPYC).", "r²SCAN+U relaxation, 3 runs (spin-polarised, 5 steps): from 13 s (16 atoms, 48 k-points) to 19 s (32 atoms, 35 k-points) on 16 vCPUs (AMD EPYC), summing to 49 s.", "r²SCAN+U single point with band energies, 2 runs (32 atoms, 192 k-points, spin-polarised): 47 s (bands at 47 k-points) and 64 s (bands at 73 k-points) on 16 vCPUs (AMD EPYC).", "Together these used 93 vCPU-minutes."]}}